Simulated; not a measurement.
{"formula": "TlSbO3", "space_group": "R-3", "property": "Seebeck coefficient against doping and temperature", "of": {"carriers": "holes"}, "method": {"name": "Boltzmann equation at a constant relaxation time, on HSE06's bands with spin–orbit coupling, as our own script fitted them to its levels and r²SCAN's", "program": "The DFT code and BoltzTraP2 26.3.1", "known_error": "In our only tests with gaps over 1 eV in r²SCAN, on three oxides and TiCoSb, whose gaps reach 2.2 eV, it fell short of all 14 measured coefficients, typically by a third."}, "notes": ["BoltzTraP2 interpolated the bands from 228 k-points that symmetry leaves distinct, and misses further points near the edges by about 1 meV.", "Each mass is that of one parabolic band with as many holes and the same conductivity or Seebeck coefficient.", "The values without an axis are for grains of all orientations side by side.", "While one sign of carrier conducts, the coefficient depends on how the relaxation time changes with energy, and not on its length. The second set of values has scattering in proportion to the density of states, which in doped crystals missed measurements by more, nearly always falling short, and sometimes had the wrong sign.", "Doping only moves the Fermi level in the static crystal's bands, which is crude at 10²¹ per cm³. Phonon drag and polarons are left out, and whether the crystal can be so doped or so heated isn't calculated.", "The remaining notes are on the crystal's structure and ground state.", "The gap in r²SCAN+rVV10 is typically 20 to 30% too narrow, by our tests."], "structure": {"cell": {"a": 5.322, "c": 21.064}, "sites": [["Tl", "6c", 0, 0, 0.1248], ["Sb", "6c", 0, 0, 0.3335], ["O", "18f", -0.0001, 0.381, 0.0526]], "relaxed_in": "r²SCAN+rVV10", "starting_structure": "a calculated one from the Materials Project"}, "values": {"net_doping_per_cm3": [1e+18, 1e+19, 1e+20, 1e+21], "seebeck_coefficient_microvolt_per_K": {"300 K": [452, 259, 97, 38], "600 K": [547, 350, 169, 73], "900 K": [612, 415, 228, 104]}, "seebeck_coefficient_with_scattering_by_density_of_states_microvolt_per_K": {"300 K": [398, 209, 62, -6], "600 K": [489, 293, 114, 2], "900 K": [540, 343, 155, 20]}, "seebeck_coefficient_by_axis_microvolt_per_K": {"a": {"300 K": [454, 260, 98, 40], "600 K": [550, 354, 172, 78], "900 K": [617, 420, 233, 109]}, "c": {"300 K": [450, 256, 94, 34], "600 K": [542, 345, 164, 66], "900 K": [604, 406, 219, 94]}}, "conductivity_over_relaxation_time_1e18_per_ohm_m_s": {"300 K": [0.038, 0.38, 3.6, 28], "600 K": [0.036, 0.36, 3.4, 27], "900 K": [0.033, 0.33, 3.2, 26]}, "conductivity_over_relaxation_time_by_axis_1e18_per_ohm_m_s": {"a": {"300 K": [0.034, 0.34, 3.3, 27], "600 K": [0.033, 0.33, 3.2, 27], "900 K": [0.031, 0.31, 3.0, 26]}, "c": {"300 K": [0.046, 0.45, 4.2, 29], "600 K": [0.042, 0.42, 3.9, 28], "900 K": [0.038, 0.38, 3.6, 26]}}, "fermi_level_below_the_valence_band_top_eV": {"300 K": [-0.07, -0.01, 0.1, 0.39], "600 K": [-0.2, -0.08, 0.07, 0.37], "900 K": [-0.35, -0.17, 0.03, 0.34]}, "conductivity_mass_in_electron_masses": {"300 K": [0.74, 0.74, 0.78, 1.0], "600 K": [0.79, 0.79, 0.82, 1.0], "900 K": [0.85, 0.85, 0.88, 1.1]}, "seebeck_mass_in_electron_masses": {"300 K": [0.73, 0.73, 0.74, 1.3], "600 K": [0.76, 0.76, 0.78, 1.3], "900 K": [0.83, 0.84, 0.87, 1.3]}, "highest_power_factor_over_relaxation_time_1e10_W_per_m_K2_s": {"300 K": 3.9, "600 K": 15, "900 K": 28}, "doping_at_that_power_factor_per_cm3": {"300 K": 1e+21, "600 K": 1e+21, "900 K": 1e+21}, "seebeck_coefficient_at_that_power_factor_microvolt_per_K": {"300 K": 38, "600 K": 73, "900 K": 104}, "with_a_coefficient_of_at_least_100_microvolt_per_K": {"highest_power_factor_over_relaxation_time_1e10_W_per_m_K2_s": {"300 K": 3.5, "600 K": 11}, "doping_at_that_power_factor_per_cm3": {"300 K": 6e+19, "600 K": 3e+20}, "seebeck_coefficient_at_that_power_factor_microvolt_per_K": {"300 K": 130, "600 K": 100}}, "gap_of_these_bands_eV": 3.18}, "ground_state": {"method": "r²SCAN+rVV10", "program": "dft", "energy_above_hull_meV_per_atom": 0, "magnetic_order": "none"}, "notes_on_the_results": {"notes": ["The bands are r²SCAN's, corrected by a fit to HSE06's own levels at 43 k-points. Near the edges the fit misses a point that is left out of it by about 1 meV, on average.", "The bands have a gap of 3.18 eV, against a gap of 2.72 eV in r²SCAN with spin–orbit coupling.", "Within 0.3 eV of their top, the valence bands have maxima at Γ (one valley).", "The highest power factor is sought among the dopings of 10¹⁷ to 10²¹ per cm³ that give the coefficient the carriers' own sign, and leave the Fermi level within 0.5 eV of the gap. At 300, 600 and 900 K it is still rising at one of those limits. At 300 and 600 K its coefficient is under 100 μV/K in size, so the carriers' own conduction of heat would leave a poor thermoelectric."]}, "run_times": {"this_property": ["r²SCAN single point, 2 runs (10 atoms): 6 s (81 k-points) and 9 s (245 k-points) on 4 vCPUs (AMD EPYC).", "r²SCAN single point with band energies, 2 runs (10 atoms, 81 k-points): 7 s (bands at 18 k-points) and 10 s (bands at 69 k-points) on 4 vCPUs (AMD EPYC).", "r²SCAN+SOC single point with band energies, 6 runs (10 atoms, 81 k-points): from 5 s (bands at 27 k-points) to 20 s (bands at 157 k-points) on 16 vCPUs, summing to 69 s.", "Gaussian-process model of a hybrid's correction to the bands, 3 runs: 1 s each on 4 vCPUs (Intel Xeon), summing to 3 s.", "HSE06+SOC single point with band energies, 2 runs (10 atoms, 25 k-points, light settings): 62 s (bands at 17 k-points) and 1.9 min (bands at 21 k-points) on 16 vCPUs (AMD EPYC).", "BoltzTraP2, band interpolation and Boltzmann transport (10 atoms, 3 bands, 228 irreducible k-points): 4 s on 4 vCPUs (Intel Xeon).", "BoltzTraP2, band interpolation and search for valleys (10 atoms, 3 bands, 228 irreducible k-points): 3 s on 4 vCPUs (Intel Xeon).", "Together these used 68 vCPU-minutes."]}}